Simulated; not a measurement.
{"formula": "CsSnCl3", "space_group": "Pm-3m", "property": "an insulator's gap by GW with its levels iterated, and r²SCAN's screening held", "method": {"name": "evGW₀, starting from the crystal as relaxed in r²SCAN+rVV10", "program": "VASP 6.6.1; our DFT code", "as_run": ["evGW₀, by VASP on top of our DFT code's G₀W₀, on the structure that r²SCAN+rVV10 relaxed in our DFT code, without spin–orbit coupling or phonons. The levels in G are iterated, while the orbitals and the screening stay r²SCAN's."], "by_quantity": ["band gap, least direct gap: evGW₀"], "in_general": "The quasiparticle levels are put back into the Green's function until they reproduce themselves, while the orbitals and the screening stay r²SCAN's. That suits s and p semiconductors, and fails where r²SCAN's bands are poor. Spin–orbit coupling and phonons are left out. On nine simple solids it missed measured gaps, with phonons' effect removed, by 0.1 eV on average and 0.4 at worst. Our DFT code calculates the first step and VASP the further cycles. Our own scripts extrapolate the first step in plane waves and k-points, add the cycles' change, and interpolate onto denser bands."}, "notes": ["evGW₀, by VASP on top of our DFT code's G₀W₀, on the structure that r²SCAN+rVV10 relaxed in our DFT code, without spin–orbit coupling or phonons. The levels in G are iterated, while the orbitals and the screening stay r²SCAN's."], "values": {"band_gap_by_evGW₀_in_eV": 1.99, "least_direct_gap_by_evGW₀_in_eV": 1.99}, "structure": {"cell": {"a": 5.521}, "sites": [["Cs", "1a", 0, 0, 0], ["Sn", "1b", 0.5, 0.5, 0.5], ["Cl", "3c", 0, 0.5, 0.5]], "relaxed_in": "r²SCAN+rVV10", "starting_structure": "a calculated one from the Materials Project"}, "notes_on_the_results": {"notes": ["Band gap by evGW₀: 1.99 eV, direct, at R.", "Between the two edge states r²SCAN gives a gap of 0.84 eV, one step of GW from it gives 1.87 and evGW₀ gives 1.99.", "One step keeps only the share Z of the correction, 0.76 at the top and 0.78 at the bottom, and iterating the levels restores part of the rest.", "Convergence: the first step is our DFT code's, extrapolated in its k-mesh and basis, with a remainder that is fitted to higher cutoffs in small cells. What the cycles add to it is VASP's, on 16 k-points with the screening cut off at 100 eV. The numerical error is about ±0.09 eV, its largest part from the first step's extrapolations.", "Spin–orbit coupling narrows r²SCAN's gap by 0.35 eV, which isn't included."], "on_the_method": {"caveats": ["The numerical error is about ±0.09 eV, its largest part from the first step's extrapolations."], "uncertainty_of_the_calculation": {"band gap": "0.09 eV"}}}, "run_times": {"this_calculation": ["Our DFT code, G₀W₀@r²SCAN quasiparticle energies with their ground state, 6 runs (5 atoms): from 9 s (2 k-points, 404 bands, 100 eV screening cutoff) to 41 s (2 k-points, 1,628 bands, 260 eV screening cutoff) on 4 vCPUs (Intel Xeon), summing to 2.6 min.", "Our DFT code, G₀W₀@r²SCAN quasiparticle energies with their ground state, 2 runs (5 atoms): 25 s (2 k-points, 3,083 bands, 400 eV screening cutoff) and 25 s (256 k-points, 404 bands, 100 eV screening cutoff) on 16 vCPUs.", "Our DFT code, r²SCAN+rVV10 single point with band energies, 2 runs (5 atoms, 128 k-points): 8 s (bands at 16 k-points) and 8 s (bands at 9 k-points) on 4 vCPUs (Intel Xeon).", "Our DFT code, r²SCAN single point, 2 runs (5 atoms): 5 s (256 k-points) and 6 s (54 k-points) on 4 vCPUs (AMD EPYC).", "Our DFT code, r²SCAN single point with band energies, 2 runs (5 atoms, 128 k-points): 6 s (bands at 48 k-points) and 6 s (bands at 2 k-points) on 4 vCPUs (AMD EPYC).", "Our DFT code, r²SCAN+SOC single point with band energies (5 atoms, 5×5×5 k-mesh, with a search for the band edges over many further k-points): 10 s on 16 vCPUs (Intel Xeon)."]}}